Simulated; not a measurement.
{"formula": "Ag3VSe2S2", "space_group": "Cmm2", "property": "phonon spectrum", "method": {"name": "harmonic phonons by finite displacements in r²SCAN+rVV10", "program": "The DFT code for the forces and phonopy 4.13 for the interpolation, with our own scripts for the force constants and sums", "known_error": "In our tests of r²SCAN on insulators without moments, the highest optical frequency at Γ, without any longitudinal shift, was typically 1.3% from the measured one (91 crystals) and the entropy at 298 K 1.2% (62), with nine in ten within about 6 and 4%, but one soft polar mode was 30% too low."}, "notes": ["The force constants are from frozen waves at 6 distinct wavevectors, on a superlattice that is at least 11 Å across.", "The LO–TO splitting is from Born charges and ε∞ found by perturbation theory with r²SCAN.", "The optical frequencies at Γ are without the shift of the longitudinal modes.", "The sums over the modes are given whether or not the crystal survives to each temperature, and leave out anharmonicity and thermal expansion.", "An instability between the calculated wavevectors could be missed, as could a weak one to a uniform strain.", "The Debye temperature is that of a Debye spectrum with the same mean frequency, and can lie far from the usual one, which rests on the sound waves.", "The dispersion's lines are in the reciprocal axes of the conventional cell, and run from Γ up to the wave that doubles the primitive cell. A point with * is interpolated, which is least sure for the lowest branches, and can make a real mode imaginary. At ζ = 0 the longitudinal modes have their shift for that direction.", "Wavevectors q are in the reciprocal axes of the conventional cell.", "The remaining notes are on the crystal's structure and ground state.", "r²SCAN+rVV10 puts Cu's and Ag's filled d levels too high, so such a compound's gap is typically 0.6 to 1.1 eV too narrow, and can close."], "values": {"has_imaginary_modes": false, "highest_frequency_cm-1": 412, "optical_frequencies_at_gamma_cm-1": [30, 32, 34, 98, 103, 108, 128, 128, 136, 176, 179, 192, 195, 250, 261, 265, 277, 305, 319, 386, 397], "highest_longitudinal_frequency_at_gamma_cm-1": 408, "frequencies_at_zone_boundary_cm-1": {"q = (0, 0, 1/2)": [12, 14, 34, 38, 40, 61, 94, 98, 108, 128, 135, 136, 177, 177, 190, 194, 247, 265, 265, 277, 306, 319, 392, 398], "q = (1, 0, 0)": [14, 33, 36, 38, 58, 66, 78, 101, 110, 131, 133, 144, 175, 175, 189, 192, 261, 263, 265, 273, 303, 323, 391, 407], "q = (1/2, 1/2, 0)": [14, 16, 37, 37, 38, 61, 95, 103, 104, 128, 129, 141, 175, 177, 192, 193, 253, 260, 267, 277, 304, 321, 386, 402], "q = (1/2, 1/2, 1/2)": [14, 33, 37, 37, 61, 61, 78, 104, 108, 130, 136, 142, 174, 178, 191, 192, 251, 261, 270, 277, 305, 323, 391, 405], "q = (1, 0, 1/2)": [18, 19, 20, 59, 63, 68, 76, 77, 121, 134, 140, 147, 175, 178, 190, 192, 259, 262, 269, 273, 304, 327, 395, 412]}, "dispersion_cm-1": {"(ζ, 0, 0)": {"ζ = 0": [0, 0, 0, 30, 32, 34, 99, 103, 108, 128, 129, 136, 176, 179, 192, 195, 250, 264, 265, 277, 305, 323, 386, 397], "ζ = 1/4*": [8, 17, 25, 33, 33, 34, 99, 103, 106, 128, 130, 136, 176, 178, 192, 194, 249, 264, 265, 277, 304, 322, 386, 398], "ζ = 1/2*": [18, 27, 34, 35, 39, 46, 98, 100, 106, 129, 132, 138, 176, 177, 191, 192, 250, 263, 267, 276, 303, 322, 387, 401], "ζ = 3/4*": [20, 27, 37, 37, 55, 55, 87, 101, 109, 130, 133, 142, 176, 176, 190, 192, 256, 263, 267, 274, 303, 323, 389, 405], "ζ = 1": [14, 33, 36, 38, 58, 66, 78, 101, 110, 131, 133, 144, 175, 175, 189, 192, 261, 263, 265, 273, 303, 323, 391, 407]}, "(0, ζ, 0)": {"ζ = 0": [0, 0, 0, 30, 32, 34, 98, 103, 108, 128, 128, 138, 176, 179, 192, 195, 250, 261, 265, 277, 305, 319, 386, 408], "ζ = 1/4*": [12, 18, 28, 30, 34, 36, 96, 102, 108, 128, 129, 139, 174, 179, 190, 196, 252, 262, 266, 277, 305, 320, 387, 407], "ζ = 1/2*": [22, 26, 31, 39, 41, 50, 90, 102, 109, 129, 130, 142, 173, 179, 188, 196, 256, 263, 266, 276, 304, 321, 388, 406], "ζ = 3/4*": [20, 29, 35, 39, 52, 62, 83, 101, 110, 131, 132, 144, 173, 178, 188, 194, 259, 264, 265, 274, 303, 323, 390, 406], "ζ = 1": [14, 33, 36, 38, 58, 66, 78, 101, 110, 131, 133, 144, 175, 175, 189, 192, 261, 263, 265, 273, 303, 323, 391, 407]}, "(0, 0, ζ)": {"ζ = 0": [0, 0, 0, 30, 32, 34, 98, 103, 108, 128, 129, 136, 176, 179, 192, 195, 251, 261, 265, 277, 305, 319, 393, 397], "ζ = 1/8*": [6, 7, 22, 30, 33, 35, 98, 102, 108, 128, 130, 136, 176, 178, 192, 195, 250, 262, 265, 277, 305, 319, 393, 397], "ζ = 1/4*": [10, 12, 31, 35, 36, 41, 98, 100, 108, 128, 132, 136, 177, 177, 191, 194, 249, 263, 265, 277, 306, 319, 393, 398], "ζ = 3/8*": [12, 14, 33, 38, 39, 56, 96, 98, 108, 128, 134, 136, 177, 177, 190, 194, 248, 265, 265, 277, 306, 319, 392, 398], "ζ = 1/2": [12, 14, 34, 38, 40, 61, 94, 98, 108, 128, 135, 136, 177, 177, 190, 194, 247, 265, 265, 277, 306, 319, 392, 398]}}, "density_of_states": {"bin_width_cm-1": 25, "percent_of_modes": [5, 15, 5, 6, 6, 12, 3, 14, 0, 1, 12, 3, 8, 0, 0, 5, 4]}, "mean_frequency_cm-1": 172, "mean_frequency_by_element_cm-1": {"Ag": 89, "V": 274, "Se": 153, "S": 266}, "debye_temperature_of_the_mean_frequency_K": 331, "widest_gap_cm-1": 59, "branch_groups": [{"branches": 6, "range_cm-1": [0, 68], "kinetic_energy_percent": {"Ag": 71, "Se": 19}}, {"branches": 3, "range_cm-1": [76, 121], "kinetic_energy_percent": {"Ag": 85, "Se": 11}}, {"branches": 3, "range_cm-1": [128, 147], "kinetic_energy_percent": {"Ag": 34, "Se": 31, "V": 22, "S": 14}}, {"branches": 2, "range_cm-1": [173, 180], "kinetic_energy_percent": {"Se": 73, "Ag": 25}}, {"branches": 2, "range_cm-1": [188, 196], "kinetic_energy_percent": {"Se": 69, "Ag": 16, "S": 10}}, {"branches": 4, "range_cm-1": [247, 277], "kinetic_energy_percent": {"S": 66, "Se": 16, "V": 11}}, {"branches": 1, "range_cm-1": [303, 306], "kinetic_energy_percent": {"S": 89}}, {"branches": 1, "range_cm-1": [319, 327], "kinetic_energy_percent": {"V": 63, "S": 26}}, {"branches": 2, "range_cm-1": [386, 412], "kinetic_energy_percent": {"S": 52, "V": 47}}], "zero_point_energy_meV_per_atom": 32.1, "vibrational_free_energy_meV_per_atom": {"50 K": 30, "100 K": 24, "200 K": 0, "298 K": -35, "600 K": -183, "1000 K": -438}, "vibrational_entropy_J_per_K_mol_atoms": {"50 K": 7.9, "100 K": 16.3, "200 K": 29.2, "298 K": 38.1, "600 K": 54.8, "1000 K": 67.4}, "isochoric_heat_capacity_J_per_K_mol_atoms": {"50 K": 9.0, "100 K": 15.5, "200 K": 21.2, "298 K": 23.1, "600 K": 24.4, "1000 K": 24.8}, "isochoric_specific_heat_at_298_K_J_per_g_K": 0.31, "mean_on_site_force_constant_N_per_m": {"Ag": 75, "V": 265, "Se": 133, "S": 150}, "rms_displacement_along_one_axis_at_298_K_Å": {"Ag": 0.196, "V": 0.121, "Se": 0.16, "S": 0.155}, "rms_displacement_along_one_axis_at_0_K_Å": {"Ag": 0.055, "V": 0.044, "Se": 0.049, "S": 0.056}, "rms_displacement_by_axis_at_298_K_Å": {"Ag": {"a": 0.197, "b": 0.194, "c": 0.197}, "V": {"a": 0.121, "b": 0.118, "c": 0.122}, "Se": {"a": 0.148, "b": 0.167, "c": 0.163}, "S": {"a": 0.168, "b": 0.14, "c": 0.155}}}, "structure": {"cell": {"a": 8.184, "b": 8.775, "c": 5.996}, "sites": [["Ag", "2a", 0, 0, 0], ["Ag", "4c", 0.25, 0.25, 0.5033], ["V", "2a", 0, 0, 0.4994], ["Se", "4d", 0.2411, 0, 0.7286], ["S", "4e", 0, 0.2061, 0.2837]], "relaxed_in": "r²SCAN+rVV10", "starting_structure": "a calculated one from the Open Quantum Materials Database"}, "ground_state": {"method": "r²SCAN+rVV10", "program": "dft", "energy_above_hull_meV_per_atom": 102, "magnetic_order": "none"}, "notes_on_the_results": {"notes": ["The zone's boundary is listed only where a wave doubles the cell. The softest mode there has 63% of its kinetic energy on Ag, 16% on Se and 14% on S, and moves the atoms mostly along a. Ag moves furthest."]}, "run_times": {"this_property": ["r²SCAN+rVV10 single point (8 atoms, 256 k-points): 30 s on 4 vCPUs (AMD EPYC).", "r²SCAN+rVV10 single point, 63 runs: from 16 s (8 atoms, 256 k-points) to 45 s (16 atoms, 128 k-points) on 16 vCPUs, summing to 34 min.", "r²SCAN DFPT permittivity and Born charges with their ground state (8 atoms, 108 k-points, further k-points of its own for the field's response): 19 s on 16 vCPUs (AMD EPYC).", "phonopy, phonon spectrum and thermal properties from given force constants (8 atoms): 3 s on 4 vCPUs (AMD EPYC).", "phonopy, phonon density of states from given force constants (8 atoms): 2 s on 4 vCPUs (AMD EPYC).", "phonopy, phonon dispersion from given force constants (8 atoms): 1 s on 4 vCPUs (AMD EPYC).", "Together these used 9.3 vCPU-hours."]}}